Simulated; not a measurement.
{"material": "amorphous SiO₂/largely crystalline HfO₂ with an oxide layer of 75% Tl and 25% La", "family": "dipole layers between amorphous silica and largely crystalline hafnia", "design": {"dopant": "Tl", "codopant": "La", "share": 25}, "added_cations_1e14_per_cm2": {"La": 1.81, "Tl": 5.44}, "method": "Learned potentials made this structure. NEP89 quenched the two films, and PET-MAD relaxed them, and then, with every mass set to 25 u, melted the middle of the stack at 5000 K, held it at 3200 K for 4.5 ps, cooled it to 1400 K in 9 ps and then to 100 K, and relaxed it. r²SCAN at 500 eV (PAW, Γ point, dipole correction) then relaxed it for up to 12 steps, towards 0.12 eV/Å. Atoms tagged 0 stayed where the potentials put them, and those tagged 2 moved as one body. The undoped stacks' and crystalline oxides' values were calculated beforehand in the DFT code, with the same PAW files. A threshold shift is the vacuum step of a blank, which is the same stack with a layer of HfO₂, less this stack's.", "check_against_measurements": "This method missed its check: for six elements, differences between mean shifts were 0.32 V off, where 0.25 was allowed and predicting no change gives 0.44. That supports a large change's direction, and not its size. The other quantities are unchecked. No measured shift was compared for Tl.", "limits": "There is no silicon channel, gate metal or fixed charge, and the layer was put at the interface by hand. The potentials have no explicit long-range electrostatics. PET-MAD's energies favour large dipoles more than r²SCAN's do, so it probably exaggerates differences between layers. The slab's free faces can set its gap. The melt's height is fixed by an assumed volume for each oxide, which the added thickness mostly repeats.", "note": "This is one small glass. Its step scatters from glass to glass by 0.6 to 1.2 V, depending on the layer, so only the mean of many is a prediction. A state's shares are as the DFT code divides it among the atoms, and another division would give other shares.", "zero_of_the_shifts": "The blank only adds HfO₂ to HfO₂, which should shift nothing, yet its vacuum step lies 0.26 ± 0.05 V from that of the stack with no layer, for an unknown cause. So the zero of these shifts is unsure by about that much, and those from the blank were mostly more negative than the measured ones.", "threshold_shift_of_all_cells_V": {"mean": -1.09, "standard_error": 0.087, "cells": 125, "mean_from_the_stack_with_no_layer": -0.82}, "r2SCAN": {"vacuum_step_hafnia_less_silica_eV": -0.678, "slab_gap_eV": 3.764, "highest_filled_state_shares": {"Si": 0.02, "O": 0.56, "Hf": 0.01, "Tl": 0.4, "La": 0.0}, "lowest_empty_state_shares": {"Si": 0.0, "O": 0.37, "Hf": 0.6, "Tl": 0.03, "La": 0.0}, "threshold_shift_V": -1.239, "largest_force_left_eV_per_angstrom": 0.118, "dopants": {"La": {"effective_coordination_number": 5.75, "oxygen_bond_angstrom": 2.434, "share_of_its_oxygens_on_Si": 0.5, "share_of_its_oxygens_on_Hf": 0.6}, "Tl": {"effective_coordination_number": 4.72, "oxygen_bond_angstrom": 2.779, "share_of_its_oxygens_on_Si": 0.61, "share_of_its_oxygens_on_Hf": 0.61}}, "Si_O_Si_bridges": 42, "oxygens_on_one_Si": 13, "O_O_bonds": 0}, "structure_from_the_learned_potentials": {"cell_angstrom": [10.5, 10.5, 29.0], "elements": "Si Si O O Si O Si O O O O O Si O O O Si O O O O Si O O Si O O O O O Si O O O O O O Si O O Si O O O Si O O O O O O Si O Si O O O Si O Si Si O Si Si Si Si Si O Si O Si O O O O Hf O Hf O O Hf O O Hf Hf Hf O Hf Hf O Hf O O O O O O O O Hf Hf O O O Hf Hf O Hf O O O O O Hf O O Hf Hf O O O Hf O O O O O Hf O O O Hf Hf O O O O Hf Hf Hf O O O O O Tl Tl Tl O O Tl La Tl O La O O Tl", "tags": "11101100101010010100111100111001100011101110011100100000011110100000011022212222111112112111122221212221221222112112221111211121112221221121212111111111111111", "positions_angstrom": [[2.856, 4.682, 10.821], [10.305, 3.684, 11.101], [9.454, 7.759, 9.866], [8.092, 8.083, 7.665], [0.28, 3.016, 8.923], [9.672, 7.909, 12.453], [3.524, 4.917, 7.69], [3.116, 3.634, 6.746], [2.942, 8.687, 10.541], [4.098, 6.416, 5.198], [5.839, 2.083, 11.762], [0.769, 2.7, 5.769], [3.301, 7.69, 11.837], [2.774, 8.664, 6.168], [2.64, 6.227, 7.331], [4.129, 1.204, 13.655], [5.498, 5.743, 5.83], [0.377, 4.475, 9.647], [1.29, 6.825, 5.242], [4.812, 10.078, 5.762], [5.385, 9.34, 9.901], [5.368, 3.137, 10.591], [9.969, 3.562, 12.666], [3.77, 0.596, 10.929], [6.309, 0.128, 5.956], [5.06, 5.32, 7.337], [5.699, 10.082, 12.447], [4.073, 3.75, 11.351], [3.157, 4.625, 9.227], [6.863, 2.955, 7.4], [2.055, 2.389, 6.725], [5.229, 2.246, 9.223], [4.972, 7.654, 11.89], [10.346, 6.828, 7.584], [1.585, 2.335, 8.284], [8.13, 5.674, 8.678], [8.614, 6.684, 15.375], [8.343, 5.726, 16.594], [8.171, 4.112, 16.547], [6.619, 6.899, 5.774], [0.791, 0.782, 15.538], [8.705, 3.837, 10.607], [7.9, 6.19, 11.274], [3.594, 10.123, 8.197], [2.75, 7.057, 5.937], [7.745, 1.398, 9.469], [6.267, 4.421, 10.219], [7.479, 8.704, 11.284], [6.418, 1.572, 5.197], [9.166, 7.465, 5.343], [0.707, 9.795, 14.947], [3.431, 10.082, 6.591], [10.021, 4.987, 5.832], [7.791, 7.989, 6.057], [2.642, 0.963, 6.227], [6.151, 4.342, 5.223], [6.517, 0.387, 7.542], [5.903, 8.876, 11.37], [2.86, 6.186, 11.388], [3.839, 9.857, 9.814], [4.771, 0.904, 12.221], [9.66, 3.036, 7.752], [7.758, 5.02, 10.156], [9.029, 7.041, 8.504], [10.364, 6.546, 5.973], [6.956, 3.012, 5.766], [6.589, 1.735, 8.427], [8.534, 3.008, 5.37], [9.867, 3.431, 6.178], [0.43, 2.005, 14.566], [8.674, 7.612, 11.3], [7.341, 9.453, 5.504], [6.013, 7.4, 23.797], [8.406, 9.149, 21.789], [3.206, 0.399, 23.744], [4.101, 1.954, 15.54], [5.684, 2.15, 21.986], [9.823, 0.396, 22.275], [6.013, 0.4, 23.797], [3.156, 9.151, 21.787], [0.428, 0.254, 18.562], [5.024, 0.251, 16.391], [1.568, 6.018, 18.998], [3.352, 2.104, 19.642], [0.51, 7.58, 18.277], [7.157, 9.149, 23.374], [1.57, 1.838, 19.001], [8.178, 2.255, 19.733], [4.571, 7.4, 22.27], [7.103, 4.079, 19.445], [5.746, 0.552, 18.292], [10.313, 0.998, 16.839], [9.492, 9.117, 18.241], [5.684, 5.649, 21.985], [3.155, 2.151, 21.788], [0.764, 0.396, 23.8], [3.155, 5.653, 21.788], [4.594, 5.342, 18.103], [8.454, 3.901, 23.749], [8.499, 5.619, 19.714], [1.909, 5.647, 23.375], [6.013, 3.901, 23.798], [0.434, 9.148, 21.987], [6.523, 9.143, 18.187], [7.158, 5.649, 23.375], [1.909, 2.148, 23.375], [6.848, 5.98, 17.267], [7.158, 2.149, 23.375], [0.763, 3.898, 23.803], [3.204, 3.9, 23.743], [1.643, 9.222, 18.546], [4.397, 7.316, 19.96], [8.405, 2.151, 21.79], [5.566, 7.268, 18.252], [2.923, 3.429, 14.847], [3.205, 7.4, 23.746], [9.821, 7.397, 22.275], [4.572, 3.901, 22.271], [4.677, 7.826, 16.587], [4.485, 2.382, 17.94], [7.167, 7.195, 19.67], [3.336, 5.679, 19.676], [0.433, 5.648, 21.988], [0.027, 2.178, 10.309], [9.399, 6.038, 17.852], [9.69, 7.354, 20.159], [0.433, 2.148, 21.99], [6.12, 3.905, 17.544], [4.06, 3.88, 20.217], [9.663, 0.646, 20.064], [0.765, 7.398, 23.8], [1.91, 9.146, 23.374], [9.821, 3.897, 22.276], [0.8, 5.222, 14.625], [8.454, 7.4, 23.75], [8.455, 0.398, 23.748], [7.175, 0.428, 19.875], [8.09, 9.05, 19.65], [4.573, 0.401, 22.272], [1.236, 3.63, 13.724], [5.684, 9.15, 21.984], [4.462, 0.5, 19.919], [8.405, 5.652, 21.79], [9.545, 3.829, 20.119], [1.613, 3.964, 11.639], [9.42, 0.022, 8.489], [8.171, 2.213, 15.021], [6.786, 8.974, 15.37], [1.298, 7.48, 16.488], [2.712, 8.049, 13.289], [4.333, 5.516, 14.705], [0.153, 7.412, 14.375], [8.435, 1.108, 11.775], [7.118, 2.027, 17.93], [2.969, 9.013, 15.692], [5.564, 3.354, 15.706], [2.354, 0.898, 16.086], [0.854, 4.019, 17.147]]}, "structure_after_r2SCAN": {"cell_angstrom": [10.5, 10.5, 29.0], "elements": "Si Si O O Si O Si O O O O O Si O O O Si O O O O Si O O Si O O O O O Si O O O O O O Si O O Si O O O Si O O O O O O Si O Si O O O Si O Si Si O Si Si Si Si Si O Si O Si O O O O Hf O Hf O O Hf O O Hf Hf Hf O Hf Hf O Hf O O O O O O O O Hf Hf O O O Hf Hf O Hf O O O O O Hf O O Hf Hf O O O Hf O O O O O Hf O O O Hf Hf O O O O Hf Hf Hf O O O O O Tl Tl Tl O O Tl La Tl O La O O Tl", "tags": "11101100101010010100111100111001100011101110011100100000011110100000011022212222111112112111122221212221221222112112221111211121112221221121212111111111111111", "positions_angstrom": [[2.957, 4.687, 10.808], [10.358, 3.697, 11.126], [9.488, 7.738, 9.861], [8.092, 8.083, 7.665], [0.283, 3.027, 8.926], [9.715, 7.904, 12.454], [3.524, 4.917, 7.69], [3.116, 3.634, 6.746], [3.047, 8.673, 10.491], [4.098, 6.416, 5.198], [5.91, 2.047, 11.737], [0.769, 2.7, 5.769], [3.459, 7.688, 11.767], [2.774, 8.664, 6.168], [2.64, 6.227, 7.331], [4.228, 1.24, 13.659], [5.498, 5.743, 5.83], [0.376, 4.484, 9.639], [1.29, 6.825, 5.242], [4.812, 10.078, 5.762], [5.468, 9.44, 9.865], [5.427, 3.106, 10.584], [10.127, 3.562, 12.707], [3.801, 0.602, 10.946], [6.309, 0.128, 5.956], [5.06, 5.32, 7.337], [5.721, 10.049, 12.441], [4.158, 3.752, 11.359], [3.201, 4.604, 9.22], [6.863, 2.955, 7.4], [2.055, 2.389, 6.725], [5.225, 2.224, 9.218], [5.121, 7.62, 11.739], [10.346, 6.828, 7.584], [1.585, 2.335, 8.284], [8.13, 5.674, 8.678], [9.017, 6.887, 15.266], [8.804, 5.842, 16.422], [8.584, 4.236, 16.306], [6.619, 6.899, 5.774], [1.119, 0.861, 15.489], [8.747, 3.922, 10.728], [7.842, 6.264, 11.249], [3.594, 10.123, 8.197], [2.75, 7.057, 5.937], [7.76, 1.437, 9.46], [6.32, 4.379, 10.181], [7.578, 8.795, 11.242], [6.418, 1.572, 5.197], [9.166, 7.465, 5.343], [1.061, 9.853, 14.956], [3.431, 10.082, 6.591], [10.021, 4.987, 5.832], [7.791, 7.989, 6.057], [2.642, 0.963, 6.227], [6.151, 4.342, 5.223], [6.517, 0.387, 7.542], [5.995, 8.913, 11.309], [2.968, 6.189, 11.36], [3.898, 9.89, 9.802], [4.826, 0.895, 12.226], [9.66, 3.036, 7.752], [7.779, 5.046, 10.175], [9.029, 7.041, 8.504], [10.364, 6.546, 5.973], [6.956, 3.012, 5.766], [6.589, 1.735, 8.427], [8.534, 3.008, 5.37], [9.867, 3.431, 6.178], [0.762, 2.01, 14.44], [8.712, 7.631, 11.303], [7.341, 9.453, 5.504], [6.512, 7.492, 23.611], [8.904, 9.24, 21.604], [3.704, 0.491, 23.558], [4.403, 2.09, 15.525], [6.182, 2.241, 21.8], [10.321, 0.488, 22.089], [6.511, 0.492, 23.611], [3.654, 9.242, 21.602], [0.924, 0.324, 18.386], [5.36, 0.347, 16.268], [2.072, 6.137, 18.861], [3.827, 2.203, 19.483], [0.985, 7.641, 18.093], [7.655, 9.24, 23.188], [2.037, 1.879, 18.924], [8.668, 2.345, 19.537], [5.07, 7.491, 22.084], [7.583, 4.16, 19.261], [6.213, 0.64, 18.11], [10.63, 1.134, 16.776], [10.007, 9.184, 18.082], [6.182, 5.74, 21.799], [3.654, 2.242, 21.602], [1.262, 0.488, 23.614], [3.654, 5.744, 21.602], [5.069, 5.45, 17.916], [8.952, 3.992, 23.563], [8.963, 5.718, 19.536], [2.407, 5.738, 23.189], [6.511, 3.992, 23.613], [0.932, 9.24, 21.801], [7.032, 9.255, 17.999], [7.656, 5.74, 23.19], [2.407, 2.239, 23.189], [7.338, 6.075, 17.164], [7.656, 2.24, 23.19], [1.262, 3.989, 23.617], [3.702, 3.991, 23.557], [2.175, 9.293, 18.2], [4.892, 7.409, 19.786], [8.903, 2.242, 21.605], [6.066, 7.385, 18.094], [3.192, 3.544, 14.808], [3.703, 7.492, 23.56], [10.319, 7.489, 22.09], [5.07, 3.992, 22.085], [5.168, 7.938, 16.433], [4.898, 2.495, 17.754], [7.662, 7.319, 19.514], [3.842, 5.771, 19.502], [0.931, 5.739, 21.802], [0.025, 2.197, 10.315], [9.887, 6.098, 17.67], [10.193, 7.423, 19.974], [0.931, 2.239, 21.804], [6.585, 4.013, 17.354], [4.579, 3.971, 20.032], [10.147, 0.68, 19.892], [1.263, 7.489, 23.614], [2.408, 9.238, 23.188], [10.319, 3.989, 22.09], [0.952, 5.238, 14.579], [8.952, 7.491, 23.564], [8.953, 0.49, 23.562], [7.655, 0.54, 19.697], [8.592, 9.169, 19.475], [5.071, 0.492, 22.086], [1.489, 3.686, 13.674], [6.182, 9.242, 21.798], [4.95, 0.608, 19.737], [8.903, 5.743, 21.604], [10.025, 3.925, 19.932], [1.696, 3.981, 11.578], [9.422, 0.019, 8.474], [8.525, 2.358, 14.795], [7.251, 9.029, 15.142], [1.74, 7.438, 16.308], [2.917, 8.076, 13.22], [4.708, 5.595, 14.601], [0.576, 7.519, 14.204], [8.518, 1.044, 11.747], [7.55, 2.129, 17.739], [3.355, 9.135, 15.768], [5.92, 3.456, 15.539], [2.652, 1.023, 16.107], [1.34, 4.17, 17.052]]}, "run_times": ["melt and quench of 2 cells with the learned potential PET-MAD, 64 runs (158 atoms): 2,806 to 4,915 s each on 4 vCPUs (AMD EPYC, Intel Xeon).", "r²SCAN relaxation, 125 runs (158 atoms): 82 to 870 s each on 16 vCPUs (AMD EPYC, Intel Xeon).", "HSE06 single point, 4 runs (158 atoms): 416 to 994 s each on 16 vCPUs (AMD EPYC, Intel Xeon)."]}